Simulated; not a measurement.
{"series": "Guests on C's site in C (Fd-3m)", "what_changes": "the guest", "about": "These values are gathered from the members' own records, and the series may have further members that aren't given here. A pair of members is compared in the methods that have both. The methods disagree on it if two put it in opposite orders, each by more than any stated margin, and it's otherwise too close to tell if one is within that margin. Signs are counted likewise. A percentage is null where the mean size is within the margin. Agreement between methods doesn't show that they're right.", "quantities": [{"quantity": "the donor level, at which it stops being positive, in eV below the conduction-band bottom", "methods_and_checks": ["Each member is one guest atom in a supercell at one k-point, corrected for the cell's size, and usually by a larger cell in r²SCAN, which in narrow gaps has four. With VASP its structures were searched for in PBEsol and relaxed in r²SCAN, with rVV10 where that is named. The hybrids HSE06 and DD-RSH-CAM, in our DFT code, start mainly from those and from each other's, and r²SCAN's levels are set against HSE06's band edges, so the three aren't independent. Spin–orbit coupling is left out. Where an element has several sites, members may be on different ones. A value that isn't settled is left out, and the members' own records have further doubts. On 104 measured levels r²SCAN was 14% of the gap off on average, which passed our mark. It missed on 3d metals on a site and in Ge. On 105 measured levels HSE06 was 13% of the gap off on average, which passed our mark. It missed on 3d metals on a site, on interstitials and in Ge. On 98 measured levels DD-RSH-CAM was 16% of the gap off on average, which passed our mark. It missed on 3d metals on a site, on interstitials, in Ge, on single acceptors, on interstitial hydrogen and on 3d metals. The tests of the method as it's run here weren't blind: the calculation, and our rules for which values count, were refined after results on those cases had been seen, though nothing was fitted to them. In earlier blind tests against measurement, all three passed our mark on hydrogen and missed it on single donors, and r²SCAN passed it on 3d metals and missed it on single acceptors. A level in the gap is never negative, so the tally of signs says nothing here."], "members": [{"member": "H", "r²SCAN": 4.61, "HSE06": 4.75, "DD-RSH-CAM": 4.82}, {"member": "Li", "r²SCAN": 4.2, "HSE06": 4.38, "DD-RSH-CAM": 4.46}, {"member": "Be", "r²SCAN": 4.64, "HSE06": 4.86, "DD-RSH-CAM": 4.93}, {"member": "B", "note": "None was found in r²SCAN and HSE06. It isn't settled in DD-RSH-CAM."}, {"member": "N", "r²SCAN": 1.92, "HSE06": 1.85, "DD-RSH-CAM": 1.95}, {"member": "O", "r²SCAN": 3.19, "HSE06": 3.28, "DD-RSH-CAM": 3.41}, {"member": "F", "r²SCAN": 4.11, "HSE06": 4.11, "DD-RSH-CAM": 4.23}, {"member": "Na", "note": "HSE06 isn't given the part of the larger supercell's change that it has already gained.", "r²SCAN": 3.7, "HSE06": 3.86, "DD-RSH-CAM": 3.95}, {"member": "Mg", "r²SCAN": 3.82, "HSE06": 3.93, "DD-RSH-CAM": 4.0}, {"member": "Al", "r²SCAN": 4.85, "HSE06": 5.13, "DD-RSH-CAM": 5.21}, {"member": "Si", "note": "None was found in each method."}, {"member": "P", "note": "It isn't settled in r²SCAN.", "HSE06": 0.64, "DD-RSH-CAM": 0.77}, {"member": "S", "r²SCAN": 1.57, "HSE06": 1.67, "DD-RSH-CAM": 1.77}, {"member": "Cl", "note": "It was also given starting structures that our other runs suggested, which other members may have lacked.", "r²SCAN": 2.94, "HSE06": 2.79, "DD-RSH-CAM": 2.99}, {"member": "K", "note": "It was also given starting structures that our other runs suggested, which other members may have lacked.", "r²SCAN": 2.67, "HSE06": 2.76, "DD-RSH-CAM": 2.83}, {"member": "Ca", "note": "It was also given starting structures that our other runs suggested, which other members may have lacked.", "r²SCAN": 3.32, "HSE06": 3.44, "DD-RSH-CAM": 3.49}, {"member": "Sc", "note": "HSE06 isn't given the part of the larger supercell's change that it has already gained.", "r²SCAN": 4.39, "HSE06": 4.59, "DD-RSH-CAM": 4.65}, {"member": "Ti", "r²SCAN": 5.0, "HSE06": 5.29, "DD-RSH-CAM": 5.35}, {"member": "V", "r²SCAN": 3.74, "HSE06": 3.99, "DD-RSH-CAM": 4.19}, {"member": "Mn", "r²SCAN": 3.7, "HSE06": 3.92, "DD-RSH-CAM": 3.73}, {"member": "Fe", "r²SCAN": 4.8, "HSE06": 4.89, "DD-RSH-CAM": 4.82}, {"member": "Co", "r²SCAN": 3.12, "HSE06": 3.4, "DD-RSH-CAM": 3.73}, {"member": "Ni", "r²SCAN": 3.52, "HSE06": 3.79, "DD-RSH-CAM": 4.04}, {"member": "Cu", "r²SCAN": 4.22, "HSE06": 4.52, "DD-RSH-CAM": 4.63}, {"member": "Zn", "r²SCAN": 4.14, "HSE06": 4.29, "DD-RSH-CAM": 4.31}, {"member": "Ga", "note": "None is counted, though there may be one, in r²SCAN.", "HSE06": 5.2, "DD-RSH-CAM": 5.26}, {"member": "Ge", "note": "None was found in r²SCAN and HSE06. It isn't settled in DD-RSH-CAM."}, {"member": "As", "note": "It is probably shallower than is given in r²SCAN. A spread carrier makes it less sure in HSE06. It isn't settled in DD-RSH-CAM.", "r²SCAN": 0.27, "HSE06": 0.45}, {"member": "Se", "r²SCAN": 1.38, "HSE06": 1.43, "DD-RSH-CAM": 1.51}, {"member": "Br", "r²SCAN": 2.25, "HSE06": 2.27, "DD-RSH-CAM": 2.36}, {"member": "Y", "note": "It was also given starting structures that our other runs suggested, which other members may have lacked.", "r²SCAN": 4.13, "HSE06": 4.29, "DD-RSH-CAM": 4.35}, {"member": "Zr", "r²SCAN": 4.61, "HSE06": 4.83, "DD-RSH-CAM": 4.91}, {"member": "Nb", "note": "It was also given starting structures that our other runs suggested, which other members may have lacked.", "r²SCAN": 2.77, "HSE06": 2.83, "DD-RSH-CAM": 2.93}, {"member": "Mo", "r²SCAN": 4.42, "HSE06": 4.54, "DD-RSH-CAM": 4.7}, {"member": "Ru", "r²SCAN": 4.95, "HSE06": 5.16, "DD-RSH-CAM": 5.28}, {"member": "Rh", "r²SCAN": 2.23, "HSE06": 2.37, "DD-RSH-CAM": 2.44}, {"member": "Pd", "r²SCAN": 2.83, "HSE06": 3.03, "DD-RSH-CAM": 3.08}, {"member": "Ag", "r²SCAN": 3.66, "HSE06": 3.88, "DD-RSH-CAM": 3.96}, {"member": "Cd", "r²SCAN": 3.51, "HSE06": 3.67, "DD-RSH-CAM": 3.71}, {"member": "In", "r²SCAN": 4.33, "HSE06": 4.57, "DD-RSH-CAM": 4.62}, {"member": "Sn", "note": "None is counted, though there may be one, in r²SCAN. At a charge of +1 the larger supercell gave no usable energy for its lowest state.", "HSE06": 5.11, "DD-RSH-CAM": 5.17}, {"member": "Sb", "note": "It is probably shallower than is given in r²SCAN. A spread carrier makes it less sure in HSE06. It isn't settled in DD-RSH-CAM.", "r²SCAN": 0.24, "HSE06": 0.41}, {"member": "I", "r²SCAN": 1.96, "HSE06": 1.91, "DD-RSH-CAM": 2.01}, {"member": "Ba", "note": "HSE06 isn't given the part of the larger supercell's change that it has already gained.", "r²SCAN": 3.45, "HSE06": 3.59, "DD-RSH-CAM": 3.64}, {"member": "La", "r²SCAN": 3.04, "HSE06": 3.16, "DD-RSH-CAM": 3.27}, {"member": "Ce", "r²SCAN": 3.73, "HSE06": 3.95, "DD-RSH-CAM": 4.08}, {"member": "Gd", "note": "Its 4f electrons are held in the core.", "r²SCAN": 3.89, "HSE06": 4.18, "DD-RSH-CAM": 4.22}, {"member": "Er", "note": "Its 4f electrons are held in the core.", "r²SCAN": 4.12, "HSE06": 4.29, "DD-RSH-CAM": 4.35}, {"member": "Hf", "r²SCAN": 4.57, "HSE06": 4.8, "DD-RSH-CAM": 4.86}, {"member": "W", "note": "It was also given starting structures that our other runs suggested, which other members may have lacked.", "r²SCAN": 3.94, "HSE06": 4.05, "DD-RSH-CAM": 4.22}, {"member": "Re", "note": "It was also given starting structures that our other runs suggested, which other members may have lacked.", "r²SCAN": 3.55, "HSE06": 3.76, "DD-RSH-CAM": 3.85}, {"member": "Ir", "r²SCAN": 2.01, "HSE06": 2.11, "DD-RSH-CAM": 2.17}, {"member": "Pt", "r²SCAN": 2.66, "HSE06": 2.86, "DD-RSH-CAM": 2.91}, {"member": "Au", "r²SCAN": 3.45, "HSE06": 3.62, "DD-RSH-CAM": 3.7}, {"member": "Pb", "r²SCAN": 4.74, "HSE06": 5.07, "DD-RSH-CAM": 5.11}, {"member": "Bi", "r²SCAN": 0.92, "HSE06": 0.73, "DD-RSH-CAM": 0.82}], "agreement": {"margin": 0.05, "all methods": {"on_each_member's_sign": {"agree": 53, "disagree": 0}, "on_each_pair's_order": {"agree": 1292, "disagree": 16, "too_close_to_tell": 64}}, "DD-RSH-CAM against HSE06": {"on_each_member's_sign": {"agree": 51, "disagree": 0}, "on_each_pair's_order": {"agree": 1217, "disagree": 8, "too_close_to_tell": 50}, "mean_difference": 0.0855, "mean_absolute_difference_as_percent_of_the_mean_size": 2.6, "mean_absolute_difference_in_changes_between_members_as_percent_of_their_mean_size": 5.2}, "r²SCAN against HSE06": {"on_each_member's_sign": {"agree": 50, "disagree": 0}, "on_each_pair's_order": {"agree": 1172, "disagree": 6, "too_close_to_tell": 47}, "mean_difference": -0.15, "mean_absolute_difference_as_percent_of_the_mean_size": 4.8, "mean_absolute_difference_in_changes_between_members_as_percent_of_their_mean_size": 8.5}}}, {"quantity": "the acceptor level, at which it turns negative, in eV above the valence-band top", "methods_and_checks": ["Each member is one guest atom in a supercell at one k-point, corrected for the cell's size, and usually by a larger cell in r²SCAN, which in narrow gaps has four. With VASP its structures were searched for in PBEsol and relaxed in r²SCAN, with rVV10 where that is named. The hybrids HSE06 and DD-RSH-CAM, in our DFT code, start mainly from those and from each other's, and r²SCAN's levels are set against HSE06's band edges, so the three aren't independent. Spin–orbit coupling is left out. Where an element has several sites, members may be on different ones. A value that isn't settled is left out, and the members' own records have further doubts. On 104 measured levels r²SCAN was 14% of the gap off on average, which passed our mark. It missed on 3d metals on a site and in Ge. On 105 measured levels HSE06 was 13% of the gap off on average, which passed our mark. It missed on 3d metals on a site, on interstitials and in Ge. On 98 measured levels DD-RSH-CAM was 16% of the gap off on average, which passed our mark. It missed on 3d metals on a site, on interstitials, in Ge, on single acceptors, on interstitial hydrogen and on 3d metals. The tests of the method as it's run here weren't blind: the calculation, and our rules for which values count, were refined after results on those cases had been seen, though nothing was fitted to them. In earlier blind tests against measurement, all three passed our mark on hydrogen and missed it on single donors, and r²SCAN passed it on 3d metals and missed it on single acceptors. A level in the gap is never negative, so the tally of signs says nothing here."], "members": [{"member": "H", "r²SCAN": 2.52, "HSE06": 2.37, "DD-RSH-CAM": 2.56}, {"member": "Li", "r²SCAN": 2.51, "HSE06": 2.39, "DD-RSH-CAM": 2.59}, {"member": "Be", "r²SCAN": 1.2, "HSE06": 0.94, "DD-RSH-CAM": 1.12}, {"member": "B", "note": "It is probably shallower than is given in r²SCAN. A spread carrier makes it less sure in HSE06. It isn't settled in DD-RSH-CAM.", "r²SCAN": 0.28, "HSE06": 0.41}, {"member": "N", "r²SCAN": 4.6, "HSE06": 4.55, "DD-RSH-CAM": 4.73}, {"member": "O", "r²SCAN": 4.14, "HSE06": 4.14, "DD-RSH-CAM": 4.29}, {"member": "F", "r²SCAN": 3.63, "HSE06": 3.5, "DD-RSH-CAM": 3.65}, {"member": "Na", "note": "HSE06 isn't given the part of the larger supercell's change that it has already gained.", "r²SCAN": 3.4, "HSE06": 3.32, "DD-RSH-CAM": 3.53}, {"member": "Mg", "r²SCAN": 2.25, "HSE06": 2.07, "DD-RSH-CAM": 2.26}, {"member": "Al", "r²SCAN": 1.23, "HSE06": 0.93, "DD-RSH-CAM": 1.11}, {"member": "Si", "note": "None was found in each method."}, {"member": "P", "note": "None is counted, though there may be one, in each method."}, {"member": "S", "r²SCAN": 4.96, "HSE06": 5.14, "DD-RSH-CAM": 5.26}, {"member": "Cl", "note": "It was also given starting structures that our other runs suggested, which other members may have lacked.", "r²SCAN": 4.01, "HSE06": 3.91, "DD-RSH-CAM": 4.19}, {"member": "K", "note": "It was also given starting structures that our other runs suggested, which other members may have lacked.", "r²SCAN": 3.46, "HSE06": 3.29, "DD-RSH-CAM": 3.59}, {"member": "Ca", "note": "It was also given starting structures that our other runs suggested, which other members may have lacked.", "r²SCAN": 2.52, "HSE06": 2.38, "DD-RSH-CAM": 2.57}, {"member": "Sc", "note": "HSE06 isn't given the part of the larger supercell's change that it has already gained.", "r²SCAN": 2.18, "HSE06": 2.01, "DD-RSH-CAM": 2.21}, {"member": "Ti", "r²SCAN": 4.24, "HSE06": 4.12, "DD-RSH-CAM": 4.27}, {"member": "V", "r²SCAN": 3.09, "HSE06": 3.0, "DD-RSH-CAM": 3.05}, {"member": "Mn", "r²SCAN": 3.13, "HSE06": 3.1, "DD-RSH-CAM": 3.27}, {"member": "Fe", "r²SCAN": 4.2, "HSE06": 3.99, "DD-RSH-CAM": 3.95}, {"member": "Co", "r²SCAN": 3.54, "HSE06": 3.27, "DD-RSH-CAM": 3.06}, {"member": "Ni", "r²SCAN": 2.72, "HSE06": 2.42, "DD-RSH-CAM": 2.21}, {"member": "Cu", "r²SCAN": 2.89, "HSE06": 2.74, "DD-RSH-CAM": 2.91}, {"member": "Zn", "r²SCAN": 2.11, "HSE06": 1.92, "DD-RSH-CAM": 2.14}, {"member": "Ga", "r²SCAN": 1.31, "HSE06": 1.02, "DD-RSH-CAM": 1.22}, {"member": "Ge", "note": "None was found in r²SCAN and HSE06. It isn't settled in DD-RSH-CAM."}, {"member": "As", "note": "None is counted, though there may be one, in r²SCAN and HSE06. It isn't settled in DD-RSH-CAM."}, {"member": "Se", "r²SCAN": 4.99, "HSE06": 5.14, "DD-RSH-CAM": 5.26}, {"member": "Br", "r²SCAN": 4.11, "HSE06": 4.16, "DD-RSH-CAM": 4.33}, {"member": "Y", "note": "It was also given starting structures that our other runs suggested, which other members may have lacked.", "r²SCAN": 2.48, "HSE06": 2.36, "DD-RSH-CAM": 2.55}, {"member": "Zr", "r²SCAN": 4.76, "HSE06": 4.79, "DD-RSH-CAM": 4.94}, {"member": "Nb", "note": "It was also given starting structures that our other runs suggested, which other members may have lacked.", "r²SCAN": 3.67, "HSE06": 3.66, "DD-RSH-CAM": 3.78}, {"member": "Mo", "r²SCAN": 4.11, "HSE06": 4.01, "DD-RSH-CAM": 4.19}, {"member": "Ru", "r²SCAN": 4.97, "HSE06": 4.92, "DD-RSH-CAM": 5.1}, {"member": "Rh", "r²SCAN": 4.34, "HSE06": 4.2, "DD-RSH-CAM": 4.38}, {"member": "Pd", "r²SCAN": 3.49, "HSE06": 3.38, "DD-RSH-CAM": 3.52}, {"member": "Ag", "r²SCAN": 3.51, "HSE06": 3.37, "DD-RSH-CAM": 3.58}, {"member": "Cd", "r²SCAN": 2.7, "HSE06": 2.51, "DD-RSH-CAM": 2.71}, {"member": "In", "r²SCAN": 1.84, "HSE06": 1.58, "DD-RSH-CAM": 1.79}, {"member": "Sn", "note": "None was found in HSE06 and DD-RSH-CAM. None is counted, though there may be one, in r²SCAN. At a charge of +1 the larger supercell gave no usable energy for its lowest state."}, {"member": "Sb", "note": "None is counted, though there may be one, in r²SCAN and HSE06. It isn't settled in DD-RSH-CAM."}, {"member": "I", "r²SCAN": 3.5, "HSE06": 3.56, "DD-RSH-CAM": 3.72}, {"member": "Ba", "note": "HSE06 isn't given the part of the larger supercell's change that it has already gained.", "r²SCAN": 3.63, "HSE06": 3.59, "DD-RSH-CAM": 3.74}, {"member": "La", "r²SCAN": 2.91, "HSE06": 2.75, "DD-RSH-CAM": 2.91}, {"member": "Ce", "r²SCAN": 4.78, "HSE06": 4.73, "DD-RSH-CAM": 4.93}, {"member": "Gd", "note": "Its 4f electrons are held in the core.", "r²SCAN": 2.48, "HSE06": 2.28, "DD-RSH-CAM": 2.47}, {"member": "Er", "note": "Its 4f electrons are held in the core.", "r²SCAN": 2.48, "HSE06": 2.28, "DD-RSH-CAM": 2.49}, {"member": "Hf", "r²SCAN": 4.93, "HSE06": 4.93, "DD-RSH-CAM": 5.08}, {"member": "W", "note": "It was also given starting structures that our other runs suggested, which other members may have lacked.", "r²SCAN": 4.32, "HSE06": 4.24, "DD-RSH-CAM": 4.39}, {"member": "Re", "note": "It was also given starting structures that our other runs suggested, which other members may have lacked.", "r²SCAN": 3.28, "HSE06": 3.21, "DD-RSH-CAM": 3.32}, {"member": "Ir", "r²SCAN": 4.39, "HSE06": 4.28, "DD-RSH-CAM": 4.46}, {"member": "Pt", "r²SCAN": 3.77, "HSE06": 3.73, "DD-RSH-CAM": 3.88}, {"member": "Au", "r²SCAN": 3.63, "HSE06": 3.49, "DD-RSH-CAM": 3.69}, {"member": "Pb", "note": "None was found in each method."}, {"member": "Bi", "r²SCAN": 5.16, "HSE06": 5.29, "DD-RSH-CAM": 5.44}], "agreement": {"margin": 0.05, "all methods": {"on_each_member's_sign": {"agree": 49, "disagree": 0}, "on_each_pair's_order": {"agree": 1100, "disagree": 18, "too_close_to_tell": 58}}, "HSE06 against r²SCAN": {"on_each_member's_sign": {"agree": 49, "disagree": 0}, "on_each_pair's_order": {"agree": 1113, "disagree": 4, "too_close_to_tell": 59}, "mean_difference": -0.102, "mean_absolute_difference_as_percent_of_the_mean_size": 3.9, "mean_absolute_difference_in_changes_between_members_as_percent_of_their_mean_size": 10.1}, "DD-RSH-CAM against r²SCAN": {"on_each_member's_sign": {"agree": 48, "disagree": 0}, "on_each_pair's_order": {"agree": 1054, "disagree": 16, "too_close_to_tell": 58}, "mean_difference": 0.0483, "mean_absolute_difference_as_percent_of_the_mean_size": 3.4, "mean_absolute_difference_in_changes_between_members_as_percent_of_their_mean_size": 12.7}}}, {"quantity": "formation energy from the elements at 0 K, with the Fermi level in mid-gap, in eV", "methods_and_checks": ["The guest comes from its element at 0 K, and any atom that it replaces returns to its own, so no compound limits their chemical potentials. The Fermi level is in the middle of HSE06's gap, and each method has its own lowest charge there. The elements have r²SCAN's structures and magnetic orders in each method, but for weak moments and moves worth under 0.05 eV, and any change that r²SCAN found in a larger supercell is added in each. Unless it's noted otherwise, the r²SCAN and rev-vdW-DF2 values are VASP's, shifted by our DFT code's difference from it on single points in r²SCAN. The HSE06 value comes from the same code and supercells as its levels, with no dispersion forces. The rev-vdW-DF2 value comes from single points in VASP on r²SCAN's structures and spins, at each charge within 0.5 eV of the lowest in r²SCAN. HSE06's and rev-vdW-DF2's formation energies haven't been checked against measurements."], "members": [{"member": "H", "r²SCAN": 5.17, "HSE06": 5.55, "rev-vdW-DF2": 5.31}, {"member": "Li", "r²SCAN": 7.95, "HSE06": 8.38, "rev-vdW-DF2": 7.88}, {"member": "Be", "r²SCAN": 3.69, "HSE06": 3.7, "rev-vdW-DF2": 3.52}, {"member": "B", "r²SCAN": -0.65, "HSE06": -0.64, "rev-vdW-DF2": -0.65}, {"member": "N", "r²SCAN": 3.04, "HSE06": 3.2, "rev-vdW-DF2": 2.99}, {"member": "O", "r²SCAN": 5.01, "HSE06": 5.31, "rev-vdW-DF2": 5.22}, {"member": "F", "r²SCAN": 6.73, "HSE06": 7.3, "rev-vdW-DF2": 7.15}, {"member": "Na", "note": "HSE06 isn't given the part of the larger supercell's change that it has already gained.", "r²SCAN": 12.96, "HSE06": 13.58, "rev-vdW-DF2": 13.27}, {"member": "Mg", "r²SCAN": 10.88, "HSE06": 11.15, "rev-vdW-DF2": 10.76}, {"member": "Al", "r²SCAN": 6.42, "HSE06": 6.38, "rev-vdW-DF2": 6.43}, {"member": "Si", "r²SCAN": 4.22, "HSE06": 4.14, "rev-vdW-DF2": 4.36}, {"member": "P", "r²SCAN": 4.95, "HSE06": 4.86, "rev-vdW-DF2": 5.24}, {"member": "S", "r²SCAN": 9.94, "HSE06": 9.92, "rev-vdW-DF2": 9.96}, {"member": "Cl", "note": "The charge in mid-gap is 0 in r²SCAN, 0 in HSE06, +1 in rev-vdW-DF2. It was also given starting structures that our other runs suggested, which other members may have lacked.", "r²SCAN": 14.87, "HSE06": 15.17, "rev-vdW-DF2": 14.68}, {"member": "K", "note": "It was also given starting structures that our other runs suggested, which other members may have lacked.", "r²SCAN": 19.33, "HSE06": 19.86, "rev-vdW-DF2": 19.08}, {"member": "Ca", "note": "The shift of VASP's values is 0.22 eV downwards. It was also given starting structures that our other runs suggested, which other members may have lacked.", "r²SCAN": 16.01, "HSE06": 16.43, "rev-vdW-DF2": 15.4}, {"member": "Sc", "note": "HSE06's value rests on elemental Sc, and a hybrid is poorly suited to a metal with partly filled d bands. HSE06 isn't given the part of the larger supercell's change that it has already gained.", "r²SCAN": 11.47, "HSE06": 11.53, "rev-vdW-DF2": 11.21}, {"member": "Ti", "note": "HSE06's value rests on elemental Ti, and a hybrid is poorly suited to a metal with partly filled d bands. The shift of VASP's values is 0.21 eV downwards.", "r²SCAN": 8.91, "HSE06": 8.87, "rev-vdW-DF2": 8.97}, {"member": "V", "note": "HSE06's value rests on elemental V, and a hybrid is poorly suited to a metal with partly filled d bands.", "r²SCAN": 8.56, "HSE06": 8.18, "rev-vdW-DF2": 8.91}, {"member": "Mn", "note": "HSE06's value rests on elemental Mn, and a hybrid is poorly suited to a magnetic metal.", "r²SCAN": 7.05, "HSE06": 7.49, "rev-vdW-DF2": 7.0}, {"member": "Fe", "note": "HSE06's value rests on elemental Fe, and a hybrid is poorly suited to a magnetic metal.", "r²SCAN": 6.32, "HSE06": 6.73, "rev-vdW-DF2": 6.18}, {"member": "Co", "note": "HSE06's value rests on elemental Co, and a hybrid is poorly suited to a magnetic metal.", "r²SCAN": 6.81, "HSE06": 7.0, "rev-vdW-DF2": 6.91}, {"member": "Ni", "note": "The charge in mid-gap is 0 in r²SCAN, −1 in HSE06, 0 in rev-vdW-DF2. HSE06's value rests on elemental Ni, and a hybrid is poorly suited to a magnetic metal.", "r²SCAN": 7.76, "HSE06": 7.74, "rev-vdW-DF2": 7.87}, {"member": "Cu", "r²SCAN": 9.15, "HSE06": 9.63, "rev-vdW-DF2": 9.36}, {"member": "Zn", "r²SCAN": 9.32, "HSE06": 9.7, "rev-vdW-DF2": 9.27}, {"member": "Ga", "r²SCAN": 7.29, "HSE06": 7.32, "rev-vdW-DF2": 7.24}, {"member": "Ge", "note": "The shift of VASP's values is 0.37 eV downwards.", "r²SCAN": 6.83, "HSE06": 6.72, "rev-vdW-DF2": 6.99}, {"member": "As", "r²SCAN": 8.44, "HSE06": 8.27, "rev-vdW-DF2": 8.71}, {"member": "Se", "note": "The charge in mid-gap is +2 in r²SCAN, +2 in HSE06, +1 in rev-vdW-DF2.", "r²SCAN": 13.22, "HSE06": 13.08, "rev-vdW-DF2": 13.44}, {"member": "Br", "r²SCAN": 18.4, "HSE06": 18.33, "rev-vdW-DF2": 17.91}, {"member": "Y", "note": "HSE06's value rests on elemental Y, and a hybrid is poorly suited to a metal with partly filled d bands. It was also given starting structures that our other runs suggested, which other members may have lacked.", "r²SCAN": 16.39, "HSE06": 16.34, "rev-vdW-DF2": 15.91}, {"member": "Zr", "note": "HSE06's value rests on elemental Zr, and a hybrid is poorly suited to a metal with partly filled d bands.", "r²SCAN": 13.5, "HSE06": 13.41, "rev-vdW-DF2": 13.41}, {"member": "Nb", "note": "HSE06's value rests on elemental Nb, and a hybrid is poorly suited to a metal with partly filled d bands. It was also given starting structures that our other runs suggested, which other members may have lacked.", "r²SCAN": 13.42, "HSE06": 13.25, "rev-vdW-DF2": 13.54}, {"member": "Mo", "note": "HSE06's value rests on elemental Mo, and a hybrid is poorly suited to a metal with partly filled d bands.", "r²SCAN": 12.15, "HSE06": 12.05, "rev-vdW-DF2": 12.43}, {"member": "Ru", "note": "HSE06's value rests on elemental Ru, and a hybrid is poorly suited to a metal with partly filled d bands. The shift of VASP's values is 0.36 eV downwards.", "r²SCAN": 9.09, "HSE06": 8.73, "rev-vdW-DF2": 9.25}, {"member": "Rh", "note": "HSE06's value rests on elemental Rh, and a hybrid is poorly suited to a metal with partly filled d bands. The shift of VASP's values is 0.27 eV downwards.", "r²SCAN": 9.67, "HSE06": 9.52, "rev-vdW-DF2": 9.9}, {"member": "Pd", "note": "HSE06's value rests on elemental Pd, and a hybrid is poorly suited to a metal with partly filled d bands.", "r²SCAN": 12.15, "HSE06": 12.04, "rev-vdW-DF2": 11.99}, {"member": "Ag", "r²SCAN": 14.59, "HSE06": 14.88, "rev-vdW-DF2": 14.5}, {"member": "Cd", "note": "The charge in mid-gap is 0 in r²SCAN, −1 in HSE06, −1 in rev-vdW-DF2. The shift of VASP's values is 0.33 eV downwards.", "r²SCAN": 15.72, "HSE06": 15.88, "rev-vdW-DF2": 15.37}, {"member": "In", "r²SCAN": 14.43, "HSE06": 14.27, "rev-vdW-DF2": 14.16}, {"member": "Sn", "note": "At a charge of +1 the larger supercell gave no usable energy for its lowest state.", "r²SCAN": 13.74, "HSE06": 13.45, "rev-vdW-DF2": 13.45}, {"member": "Sb", "r²SCAN": 14.92, "HSE06": 14.58, "rev-vdW-DF2": 14.98}, {"member": "Te", "r²SCAN": 18.66, "rev-vdW-DF2": 18.74}, {"member": "I", "r²SCAN": 23.42, "HSE06": 23.09, "rev-vdW-DF2": 22.72}, {"member": "Ba", "note": "HSE06 isn't given the part of the larger supercell's change that it has already gained.", "r²SCAN": 24.33, "HSE06": 24.33, "rev-vdW-DF2": 23.36}, {"member": "La", "note": "HSE06's value rests on elemental La, and a hybrid is poorly suited to a metal with partly filled d bands.", "r²SCAN": 20.7, "HSE06": 20.72, "rev-vdW-DF2": 20.26}, {"member": "Ce", "note": "HSE06's value rests on elemental Ce, and a hybrid is poorly suited to a metal with partly filled d bands.", "r²SCAN": 17.54, "HSE06": 16.91, "rev-vdW-DF2": 17.35}, {"member": "Gd", "note": "The 4f electrons of Gd are held in the core, in the metal too, which may move all these values alike by some tenths of an eV. Its 4f electrons are held in the core.", "r²SCAN": 17.39, "HSE06": 17.48, "rev-vdW-DF2": 17.0}, {"member": "Er", "note": "The 4f electrons of Er are held in the core, in the metal too, which may move all these values alike by some tenths of an eV. Its 4f electrons are held in the core.", "r²SCAN": 15.8, "HSE06": 16.08, "rev-vdW-DF2": 15.59}, {"member": "Hf", "note": "HSE06's value rests on elemental Hf, and a hybrid is poorly suited to a metal with partly filled d bands.", "r²SCAN": 13.15, "HSE06": 13.36, "rev-vdW-DF2": 13.2}, {"member": "W", "note": "HSE06's value rests on elemental W, and a hybrid is poorly suited to a metal with partly filled d bands. The shift of VASP's values is 0.30 eV downwards. It was also given starting structures that our other runs suggested, which other members may have lacked.", "r²SCAN": 13.54, "HSE06": 13.59, "rev-vdW-DF2": 13.84}, {"member": "Re", "note": "HSE06's value rests on elemental Re, and a hybrid is poorly suited to a metal with partly filled d bands. The shift of VASP's values is 0.41 eV downwards. It was also given starting structures that our other runs suggested, which other members may have lacked.", "r²SCAN": 12.64, "HSE06": 12.51, "rev-vdW-DF2": 12.89}, {"member": "Ir", "note": "HSE06's value rests on elemental Ir, and a hybrid is poorly suited to a metal with partly filled d bands. The shift of VASP's values is 0.36 eV downwards.", "r²SCAN": 10.91, "HSE06": 10.85, "rev-vdW-DF2": 11.21}, {"member": "Pt", "note": "HSE06's value rests on elemental Pt, and a hybrid is poorly suited to a metal with partly filled d bands.", "r²SCAN": 13.03, "HSE06": 12.82, "rev-vdW-DF2": 12.97}, {"member": "Au", "r²SCAN": 15.43, "HSE06": 15.55, "rev-vdW-DF2": 15.34}, {"member": "Pb", "r²SCAN": 17.44, "HSE06": 17.09, "rev-vdW-DF2": 17.18}, {"member": "Bi", "note": "The shift of VASP's values is 0.43 eV downwards.", "r²SCAN": 18.91, "HSE06": 18.48, "rev-vdW-DF2": 18.67}], "agreement": {"margin": 0.1, "all methods": {"on_each_member's_sign": {"agree": 57, "disagree": 0}, "on_each_pair's_order": {"agree": 1536, "disagree": 24, "too_close_to_tell": 36}}, "rev-vdW-DF2 against r²SCAN": {"on_each_member's_sign": {"agree": 57, "disagree": 0}, "on_each_pair's_order": {"agree": 1555, "disagree": 3, "too_close_to_tell": 38}, "mean_difference": -0.0514, "mean_absolute_difference_as_percent_of_the_mean_size": 1.9, "mean_absolute_difference_in_changes_between_members_as_percent_of_their_mean_size": 5.2}, "HSE06 against r²SCAN": {"on_each_member's_sign": {"agree": 56, "disagree": 0}, "on_each_pair's_order": {"agree": 1500, "disagree": 15, "too_close_to_tell": 25}, "mean_difference": 0.0373, "mean_absolute_difference_as_percent_of_the_mean_size": 1.9, "mean_absolute_difference_in_changes_between_members_as_percent_of_their_mean_size": 5.3}}}, {"quantity": "its charge with the Fermi level in mid-gap", "methods_and_checks": ["Each member is one guest atom in a supercell at one k-point, corrected for the cell's size, and usually by a larger cell in r²SCAN, which in narrow gaps has four. With VASP its structures were searched for in PBEsol and relaxed in r²SCAN, with rVV10 where that is named. The hybrids HSE06 and DD-RSH-CAM, in our DFT code, start mainly from those and from each other's, and r²SCAN's levels are set against HSE06's band edges, so the three aren't independent. Spin–orbit coupling is left out. Where an element has several sites, members may be on different ones. A value that isn't settled is left out, and the members' own records have further doubts. On 104 measured levels r²SCAN was 14% of the gap off on average, which passed our mark. It missed on 3d metals on a site and in Ge. On 105 measured levels HSE06 was 13% of the gap off on average, which passed our mark. It missed on 3d metals on a site, on interstitials and in Ge. On 98 measured levels DD-RSH-CAM was 16% of the gap off on average, which passed our mark. It missed on 3d metals on a site, on interstitials, in Ge, on single acceptors, on interstitial hydrogen and on 3d metals. The tests of the method as it's run here weren't blind: the calculation, and our rules for which values count, were refined after results on those cases had been seen, though nothing was fitted to them. In earlier blind tests against measurement, all three passed our mark on hydrogen and missed it on single donors, and r²SCAN passed it on 3d metals and missed it on single acceptors. In the tallies, a charge of 0 or two equal charges count as too close to tell."], "members": [{"member": "H", "r²SCAN": -1.0, "HSE06": -1.0, "DD-RSH-CAM": -1.0}, {"member": "Li", "r²SCAN": -1.0, "HSE06": -1.0, "DD-RSH-CAM": -1.0}, {"member": "Be", "r²SCAN": -2.0, "HSE06": -2.0, "DD-RSH-CAM": -2.0}, {"member": "B", "r²SCAN": -1.0, "HSE06": -1.0}, {"member": "N", "r²SCAN": 1.0, "HSE06": 1.0, "DD-RSH-CAM": 1.0}, {"member": "O", "r²SCAN": 0.0, "HSE06": 0.0, "DD-RSH-CAM": 0.0}, {"member": "F", "r²SCAN": 0.0, "HSE06": 0.0, "DD-RSH-CAM": 0.0}, {"member": "Na", "note": "HSE06 isn't given the part of the larger supercell's change that it has already gained.", "r²SCAN": 0.0, "HSE06": 0.0, "DD-RSH-CAM": 0.0}, {"member": "Mg", "r²SCAN": -1.0, "HSE06": -1.0, "DD-RSH-CAM": -1.0}, {"member": "Al", "r²SCAN": -1.0, "HSE06": -1.0, "DD-RSH-CAM": -1.0}, {"member": "Si", "r²SCAN": 0.0, "HSE06": 0.0, "DD-RSH-CAM": 0.0}, {"member": "P", "r²SCAN": 1.0, "HSE06": 1.0, "DD-RSH-CAM": 1.0}, {"member": "S", "r²SCAN": 1.0, "HSE06": 1.0, "DD-RSH-CAM": 1.0}, {"member": "Cl", "note": "It was also given starting structures that our other runs suggested, which other members may have lacked.", "r²SCAN": 0.0, "HSE06": 0.0, "DD-RSH-CAM": 0.0}, {"member": "K", "note": "It was also given starting structures that our other runs suggested, which other members may have lacked.", "r²SCAN": 0.0, "HSE06": 0.0, "DD-RSH-CAM": 0.0}, {"member": "Ca", "note": "It was also given starting structures that our other runs suggested, which other members may have lacked.", "r²SCAN": -1.0, "HSE06": -1.0, "DD-RSH-CAM": -1.0}, {"member": "Sc", "note": "HSE06 isn't given the part of the larger supercell's change that it has already gained.", "r²SCAN": -1.0, "HSE06": -1.0, "DD-RSH-CAM": -1.0}, {"member": "Ti", "r²SCAN": 0.0, "HSE06": 0.0, "DD-RSH-CAM": 0.0}, {"member": "V", "r²SCAN": 0.0, "HSE06": 0.0, "DD-RSH-CAM": 0.0}, {"member": "Mn", "r²SCAN": 0.0, "HSE06": 0.0, "DD-RSH-CAM": 0.0}, {"member": "Fe", "r²SCAN": 0.0, "HSE06": 0.0, "DD-RSH-CAM": 0.0}, {"member": "Co", "r²SCAN": 0.0, "HSE06": 0.0, "DD-RSH-CAM": 0.0}, {"member": "Ni", "r²SCAN": 0.0, "HSE06": -1.0, "DD-RSH-CAM": -1.0}, {"member": "Cu", "r²SCAN": 0.0, "HSE06": 0.0, "DD-RSH-CAM": 0.0}, {"member": "Zn", "r²SCAN": -1.0, "HSE06": -1.0, "DD-RSH-CAM": -1.0}, {"member": "Ga", "r²SCAN": -1.0, "HSE06": -1.0, "DD-RSH-CAM": -1.0}, {"member": "Ge", "r²SCAN": 0.0, "HSE06": 0.0}, {"member": "As", "r²SCAN": 1.0, "HSE06": 1.0}, {"member": "Se", "r²SCAN": 2.0, "HSE06": 2.0, "DD-RSH-CAM": 2.0}, {"member": "Br", "r²SCAN": 1.0, "HSE06": 1.0, "DD-RSH-CAM": 1.0}, {"member": "Y", "note": "It was also given starting structures that our other runs suggested, which other members may have lacked.", "r²SCAN": -1.0, "HSE06": -1.0, "DD-RSH-CAM": -1.0}, {"member": "Zr", "r²SCAN": 0.0, "HSE06": 0.0, "DD-RSH-CAM": 0.0}, {"member": "Nb", "note": "It was also given starting structures that our other runs suggested, which other members may have lacked.", "r²SCAN": 0.0, "HSE06": 0.0, "DD-RSH-CAM": 0.0}, {"member": "Mo", "r²SCAN": 0.0, "HSE06": 0.0, "DD-RSH-CAM": 0.0}, {"member": "Ru", "r²SCAN": 0.0, "HSE06": 0.0, "DD-RSH-CAM": 0.0}, {"member": "Rh", "r²SCAN": 1.0, "HSE06": 1.0, "DD-RSH-CAM": 1.0}, {"member": "Pd", "r²SCAN": 0.0, "HSE06": 0.0, "DD-RSH-CAM": 0.0}, {"member": "Ag", "r²SCAN": 0.0, "HSE06": 0.0, "DD-RSH-CAM": 0.0}, {"member": "Cd", "r²SCAN": 0.0, "HSE06": -1.0, "DD-RSH-CAM": -1.0}, {"member": "In", "r²SCAN": -1.0, "HSE06": -1.0, "DD-RSH-CAM": -1.0}, {"member": "Sn", "note": "At a charge of +1 the larger supercell gave no usable energy for its lowest state.", "r²SCAN": 0.0, "HSE06": 0.0, "DD-RSH-CAM": 0.0}, {"member": "Sb", "r²SCAN": 1.0, "HSE06": 1.0}, {"member": "Te", "r²SCAN": 2.0}, {"member": "I", "r²SCAN": 1.0, "HSE06": 1.0, "DD-RSH-CAM": 1.0}, {"member": "Ba", "note": "HSE06 isn't given the part of the larger supercell's change that it has already gained.", "r²SCAN": 0.0, "HSE06": 0.0, "DD-RSH-CAM": 0.0}, {"member": "La", "r²SCAN": 0.0, "HSE06": 0.0, "DD-RSH-CAM": 0.0}, {"member": "Ce", "r²SCAN": 0.0, "HSE06": 0.0, "DD-RSH-CAM": 0.0}, {"member": "Gd", "note": "Its 4f electrons are held in the core.", "r²SCAN": -1.0, "HSE06": -1.0, "DD-RSH-CAM": -1.0}, {"member": "Er", "note": "Its 4f electrons are held in the core.", "r²SCAN": -1.0, "HSE06": -1.0, "DD-RSH-CAM": -1.0}, {"member": "Hf", "r²SCAN": 0.0, "HSE06": 0.0, "DD-RSH-CAM": 0.0}, {"member": "W", "note": "It was also given starting structures that our other runs suggested, which other members may have lacked.", "r²SCAN": 0.0, "HSE06": 0.0, "DD-RSH-CAM": 0.0}, {"member": "Re", "note": "It was also given starting structures that our other runs suggested, which other members may have lacked.", "r²SCAN": 0.0, "HSE06": 0.0, "DD-RSH-CAM": 0.0}, {"member": "Ir", "r²SCAN": 1.0, "HSE06": 1.0, "DD-RSH-CAM": 1.0}, {"member": "Pt", "r²SCAN": 0.0, "HSE06": 0.0, "DD-RSH-CAM": 0.0}, {"member": "Au", "r²SCAN": 0.0, "HSE06": 0.0, "DD-RSH-CAM": 0.0}, {"member": "Pb", "r²SCAN": 0.0, "HSE06": 0.0, "DD-RSH-CAM": 0.0}, {"member": "Bi", "r²SCAN": 1.0, "HSE06": 1.0, "DD-RSH-CAM": 1.0}], "agreement": {"all methods": {"on_each_member's_sign": {"agree": 25, "disagree": 0, "too_close_to_tell": 31}, "on_each_pair's_order": {"agree": 926, "disagree": 0, "too_close_to_tell": 614}}, "HSE06 against r²SCAN": {"on_each_member's_sign": {"agree": 25, "disagree": 0, "too_close_to_tell": 31}, "on_each_pair's_order": {"agree": 926, "disagree": 0, "too_close_to_tell": 614}, "mean_difference": -0.0357, "mean_absolute_difference_as_percent_of_the_mean_size": 7.4, "mean_absolute_difference_in_changes_between_members_as_percent_of_their_mean_size": 9.1}, "DD-RSH-CAM against r²SCAN": {"on_each_member's_sign": {"agree": 22, "disagree": 0, "too_close_to_tell": 30}, "on_each_pair's_order": {"agree": 773, "disagree": 0, "too_close_to_tell": 553}, "mean_difference": -0.0385, "mean_absolute_difference_as_percent_of_the_mean_size": 8.3, "mean_absolute_difference_in_changes_between_members_as_percent_of_their_mean_size": 10.0}}}, {"quantity": "the distance from the guest to its nearest atom at that charge, in Å", "methods_and_checks": ["It is VASP's, in the first supercell, after a search in PBEsol, and wasn't checked against measurement. Each functional relaxes from the last one's structure, and stops once it's predicted to gain under 8 meV more (16 in r²SCAN, after its first step), so distances may be a few hundredths of an Å off its own minimum, or still the last one's."], "members": [{"member": "H", "r²SCAN": 1.08}, {"member": "Li", "r²SCAN": 1.69}, {"member": "Be", "r²SCAN": 1.64}, {"member": "B", "r²SCAN": 1.58}, {"member": "N", "r²SCAN": 1.55}, {"member": "O", "r²SCAN": 1.43}, {"member": "F", "r²SCAN": 1.37}, {"member": "Na", "note": "HSE06 isn't given the part of the larger supercell's change that it has already gained.", "r²SCAN": 1.86}, {"member": "Mg", "r²SCAN": 1.82}, {"member": "Al", "r²SCAN": 1.76}, {"member": "Si", "r²SCAN": 1.71}, {"member": "P", "r²SCAN": 1.68}, {"member": "S", "r²SCAN": 1.7}, {"member": "Cl", "note": "It was also given starting structures that our other runs suggested, which other members may have lacked.", "r²SCAN": 1.63}, {"member": "K", "note": "It was also given starting structures that our other runs suggested, which other members may have lacked.", "r²SCAN": 1.96}, {"member": "Ca", "note": "It was also given starting structures that our other runs suggested, which other members may have lacked.", "r²SCAN": 1.88}, {"member": "Sc", "note": "HSE06 isn't given the part of the larger supercell's change that it has already gained.", "r²SCAN": 1.86}, {"member": "Ti", "r²SCAN": 1.78}, {"member": "V", "r²SCAN": 1.79}, {"member": "Mn", "r²SCAN": 1.74}, {"member": "Fe", "r²SCAN": 1.73}, {"member": "Co", "r²SCAN": 1.73}, {"member": "Ni", "r²SCAN": 1.71}, {"member": "Cu", "r²SCAN": 1.78}, {"member": "Zn", "r²SCAN": 1.77}, {"member": "Ga", "r²SCAN": 1.78}, {"member": "Ge", "r²SCAN": 1.77}, {"member": "As", "r²SCAN": 1.76}, {"member": "Se", "r²SCAN": 1.76}, {"member": "Br", "r²SCAN": 1.83}, {"member": "Y", "note": "It was also given starting structures that our other runs suggested, which other members may have lacked.", "r²SCAN": 1.94}, {"member": "Zr", "r²SCAN": 1.87}, {"member": "Nb", "note": "It was also given starting structures that our other runs suggested, which other members may have lacked.", "r²SCAN": 1.85}, {"member": "Mo", "r²SCAN": 1.85}, {"member": "Ru", "r²SCAN": 1.81}, {"member": "Rh", "r²SCAN": 1.81}, {"member": "Pd", "r²SCAN": 1.82}, {"member": "Ag", "r²SCAN": 1.88}, {"member": "Cd", "r²SCAN": 1.89}, {"member": "In", "r²SCAN": 1.89}, {"member": "Sn", "note": "At a charge of +1 the larger supercell gave no usable energy for its lowest state.", "r²SCAN": 1.87}, {"member": "Sb", "r²SCAN": 1.87}, {"member": "Te", "r²SCAN": 1.87}, {"member": "I", "r²SCAN": 1.91}, {"member": "Ba", "note": "HSE06 isn't given the part of the larger supercell's change that it has already gained.", "r²SCAN": 1.91}, {"member": "La", "r²SCAN": 1.93}, {"member": "Ce", "r²SCAN": 1.97}, {"member": "Gd", "note": "Its 4f electrons are held in the core.", "r²SCAN": 1.97}, {"member": "Er", "note": "Its 4f electrons are held in the core.", "r²SCAN": 1.94}, {"member": "Hf", "r²SCAN": 1.87}, {"member": "W", "note": "It was also given starting structures that our other runs suggested, which other members may have lacked.", "r²SCAN": 1.86}, {"member": "Re", "note": "It was also given starting structures that our other runs suggested, which other members may have lacked.", "r²SCAN": 1.84}, {"member": "Ir", "r²SCAN": 1.82}, {"member": "Pt", "r²SCAN": 1.83}, {"member": "Au", "r²SCAN": 1.89}, {"member": "Pb", "r²SCAN": 1.91}, {"member": "Bi", "r²SCAN": 1.92}]}]}